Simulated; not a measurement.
{"formula": "AmTa2O7", "space_group": "C2/m", "property": "Bader charges", "method": {"name": "r²SCAN, with Bader's analysis of the density", "program": "our DFT code", "known_error": "In our tests on over 100 crystals, our DFT code's and VASP's mean charges of an element differed by 0.01 e in the median, and by about 0.3 e at most, in perchlorates, where our DFT code's match a calculation with all the electrons."}, "notes": ["Sites are numbered by element in the order of the structure's list, and are given only where an element's atoms differ by 0.05 e or more.", "A Bader charge is not an oxidation state: in a salt it's usually smaller, and in an alloy it also counts how the atoms share the space.", "Our own script averages the atoms' charges, and gives any maximum of the density on a bond between two like atoms of a non-metal or metalloid to those atoms.", "The values leave out spin–orbit coupling.", "The remaining notes are on the crystal's structure and ground state.", "Nearly all the compounds of Am from which the hull is built are copies of like elements' compounds, so a missing competing phase is likelier than usual.", "A partly filled 5f shell has several states in r²SCAN, and a calculation can end in one that is up to 0.1 eV per atom above the lowest, with another gap and another ranking of the magnetic orders. In our tests against measurement, r²SCAN bound trivalent americium too weakly, by about 0.8 eV for each Am atom, and tetravalent by 0.4. So it can make americium divalent where it really isn't.", "r²SCAN puts the filled 5f levels of americium too high and the empty ones too low, so the real gap may be much wider than r²SCAN's, as it was by 1.5 to 2 eV in our tests of three dioxides.", "r²SCAN can choose the wrong magnetic order, or give one to a crystal that really has none."], "caution": "The crystal's structure or ground state is in some doubt; see the notes after the results.", "structure": {"cell": {"a": 15.692, "b": 3.809, "c": 8.177, "beta": 96.82}, "sites": [["Am", "4i", 0.1935, 0, 0.1711], ["Ta", "4i", 0.3927, 0, 0.524], ["Ta", "4i", 0.4286, 0, 0.1286], ["O", "4i", 0.0918, 0, 0.8911], ["O", "4i", 0.1077, 0, 0.4233], ["O", "4i", 0.3005, 0, 0.6671], ["O", "4i", 0.3035, 0, 0.9888], ["O", "4i", 0.3331, 0, 0.3068], ["O", "4i", 0.4446, 0, 0.8869], ["O", "4i", 0.4851, 0, 0.3599]], "relaxed_in": "r²SCAN", "starting_structure": "a guess, made by putting other elements into another crystal's structure, with its cell estimated from like compounds, by learned potentials and a fit to DFT's volumes"}, "values": {"mean_charges_e": {"Am": 2.43, "Ta": 3.04, "O": -1.22}, "charges_of_unlike_sites_e": {"O1": -1.25, "O2": -1.24, "O3": -1.16, "O4": -1.15, "O5": -1.22, "O6": -1.24, "O7": -1.26}, "mean_basin_volumes_Å3": {"Am": 15.4, "Ta": 8.9, "O": 12.6}}, "ground_state": {"method": "r²SCAN", "program": "our DFT code", "energy_above_hull_meV_per_atom": 22, "magnetic_order": "ferromagnetic", "kind_of_order_is_decided_in_this_method": false}, "notes_on_the_results": {"notes": ["The remaining notes are on the crystal's structure and ground state.", "The ground state's moments on americium are the spins alone, without the orbital moments that spin–orbit coupling brings. The real moments on americium, and their order, may be quite different, or they may vanish.", "The magnetic order is undecided, since the lowest states are too close to rank with confidence."]}, "run_times": {"this_property": ["Our DFT code, r²SCAN single point with Bader charges (20 atoms, 160 k-points, spin-polarised): 53 s on 16 vCPUs (Intel Xeon)."]}}